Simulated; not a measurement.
{"formula": "La2Si2O7", "space_group": "P-1", "property": "point defect", "of": {"defect": "Al on Si's site", "site": ["Si", "2i", 0.1634, 0.1942, 0.4118]}, "method": {"name": "HSE06 supercell at one k-point, with the atoms relaxed from where r²SCAN left them after a search in PBEsol, and corrected for its size", "program": "VASP 6.6.1, with our DFT code for the band gap and the permittivities, and pydefect 0.10.1 for the correction", "known_error": "Only two deep acceptors' levels were checked, which were 0.06 and 0.13 eV deeper than measured; it binds localised holes less deeply than our study in r²SCAN, by up to 2 eV in the widest gaps; those tests had no relaxation in the hybrid."}, "notes": ["This Al has no valence electron left to give once the defect's charge is −1, so at +1 the further holes are on the host's atoms. Only the nearest neighbours are listed, so longer bonds may be left out. An element's sites are numbered in the order in which the structure lists them.", "The remaining notes are on the crystal's structure and ground state.", "The gap in r²SCAN is typically 20 to 30% too narrow, by our tests."], "caution": "Some of these results are doubtful; see the notes after them.", "values": {"host_band_gap_eV": 6.88, "stable_charges": [1, -1], "transition_levels": [{"charges": "+1/-1", "above_valence_band_eV": 1.01, "below_conduction_band_eV": 5.87}]}, "structure": {"cell": {"a": 6.82, "b": 6.875, "c": 12.517, "alpha": 82.84, "beta": 88.3, "gamma": 88.88}, "sites": [["La", "2i", 0.0809, 0.3337, 0.1558], ["La", "2i", 0.2377, 0.7152, 0.3517], ["La", "2i", 0.3226, 0.2631, 0.8615], ["La", "2i", 0.3692, 0.8671, 0.6394], ["Si", "2i", 0.1625, 0.8141, 0.0885], ["Si", "2i", 0.1634, 0.1942, 0.4118], ["Si", "2i", 0.2268, 0.3956, 0.6068], ["Si", "2i", 0.4302, 0.7844, 0.8962], ["O", "2i", 0.0037, 0.3266, 0.9517], ["O", "2i", 0.0182, 0.8663, 0.6546], ["O", "2i", 0.0608, 0.9817, 0.1499], ["O", "2i", 0.0766, 0.4155, 0.7086], ["O", "2i", 0.0926, 0.2832, 0.5242], ["O", "2i", 0.2937, 0.6384, 0.8385], ["O", "2i", 0.2974, 0.3521, 0.3363], ["O", "2i", 0.2995, 0.9035, 0.9827], ["O", "2i", 0.3035, 0.5971, 0.5423], ["O", "2i", 0.3085, 0.67, 0.1655], ["O", "2i", 0.3072, 0.0053, 0.447], ["O", "2i", 0.3804, 0.3151, 0.045], ["O", "2i", 0.4026, 0.2505, 0.6531], ["O", "2i", 0.4886, 0.9621, 0.8039]], "relaxed_in": "r²SCAN", "starting_structure": "a measured one from the Crystallography Open Database"}, "ground_state": {"method": "r²SCAN", "program": "our DFT code", "energy_above_hull_meV_per_atom": 0, "magnetic_order": "none"}, "notes_on_the_results": {"notes": ["Charges from +1 to −1 were calculated, in a supercell of 88 atoms whose images lie 9.6 Å apart. There, at one mean-value k-point, away from Γ, VASP relaxed 90 defect structures with PBEsol, and then, with r²SCAN, the best at each charge that the defect held. A relaxation stops, often at its first step in the second functional, once it is predicted to gain under 4 meV more in the first or 8 meV in the second, and that gain is counted. One that runs out of steps may have up to 50 meV left. The size correction (after Kumagai and Oba) uses a static permittivity of 12.8 to 15.3 by axis. Each of three sites of Si had its own search through the charges. The numbers here are for the site Si2, on which the defect costs least in r²SCAN, to within 0.05 eV, at a charge of 0. Of the four sites that Si has, only three were calculated.", "VASP then relaxed the perfect cell and four of the defect's structures in HSE06, on the same lattice. The perfect cell's atoms moved by up to 0.05 Å, which gained 0.05 eV, and the defect's structures were given the same moves beforehand. The valence-band top is the perfect cell's highest level, moved by r²SCAN's step from its k-point to the true top. The gap of 6.88 eV is HSE06's by our DFT code on r²SCAN's structure, plus the 0.04 eV by which relaxing widened it at the cell's k-point.", "With r²SCAN, VASP also ran the states that are stable or nearly so in a larger supercell, of 176 atoms whose images lie 13.8 Å apart, but not every run there finished and came to rest. So they all keep the first cell's energies.", "As the Fermi level rises through the gap, the defect's charge goes from +1 to −1. (+1/−1) lies 1.01 eV above the valence-band top and 5.87 eV below the conduction-band bottom. It takes more than one electron at once (negative U), and there the charge 0 lies 0.16 eV higher.", "Counting from the valence-band top, the study from r²SCAN's energies, in HSE06's gap of 6.84 eV on r²SCAN's structure, has (+1/0) unsettled at 0.39 eV; (0/−1) at 1.39 eV. That study's energy at a charge of 0 isn't plain r²SCAN's, whose self-interaction tends to spread a carrier. The trapped hole's energy is taken from its orbital, as calculated in the same structure without that carrier.", "At a charge of −1, it has 4 O at 1.72 to 1.77 Å, where Si had 4 O at 1.60 to 1.66 Å. At a charge of +1, it has 4 O at 1.71 to 1.83 Å, where Si had 4 O at 1.60 to 1.66 Å (of which 1 O is now 2.30 Å away), and lies 0.7 Å off the site, and 2 O atoms have moved 0.8 to 1.0 Å off their sites, and two O have formed a bond of 1.48 Å.", "The defect's own relaxation in HSE06 gained 0.05 eV at +1, 0.02 eV at 0 and 0.01 eV at −1. With self-interaction taken out, the study in r²SCAN traps a hole 1.39 eV from the valence-band top, at a charge of 0. Methods can differ by half an eV or more on such a carrier, even on one structure.", "The following capture's numbers are only for information, and aren't settled, since one of its two states isn't counted as stable. At a charge of 0 the defect can capture an electron from the conduction-band bottom, which frees 6.03 eV. The atoms then move, by 4.0 amu^½ Å in mass-weighted distance, and give 1.36 eV to phonons, so the emission peaks at 4.67 eV. Of that relaxation, 0.39 eV is the correction for the cell's size, mostly for the ions' polarisation beyond it. The motion and its forces are only those within the cell. By the forces that set off that motion, the phonons' mean energy is 60 meV, and so the Huang–Rhys factor is 23. That makes the band 0.67 eV wide at half its height in the cold, and 0.74 eV at 300 K. The two states' parabolas cross 4.0 eV up, which is the classical barrier to capture without light. Any error in HSE06's gap passes into these energies. This capture is at the level (0/−1), 0.85 eV above the valence-band top and 6.03 eV below the conduction-band bottom. That isn't among the levels above, since the state at a charge of 0 misses being stable by 0.16 eV where it comes nearest. In that state, with one unpaired electron and 79% of the atoms' spin on one O, it has 4 O at 1.73 to 1.81 Å, where Si had 4 O at 1.60 to 1.66 Å.", "Much of the conduction-band bottom lies on La, whose 4f levels r²SCAN misplaces, so the defect's levels are less sure than usual.", "The levels on the other sites are only for information, and are from r²SCAN's energies, counted from HSE06's valence-band top. On Si4 it costs 0.18 eV more in mid-gap, and has (+3/+2) at 0.75 eV; (+2/+1) at 0.97 eV; (+1/−1) at 1.07 eV. On Si1 it costs 0.27 eV more in mid-gap, and has (+2/+1) at 0.81 eV; (+1/0) at 0.96 eV; (0/−1) at 1.37 eV.", "HSE06 often makes so wide a gap too narrow, by a few tenths of an eV or, in the widest, by over 2 eV, so levels may lie further from one edge or both than is given, and one just inside the true gap may be missed."]}, "run_times": {"this_property": ["Our DFT code, r²SCAN single point (44 atoms, 16 k-points): 25 s on 4 vCPUs (Intel Xeon 6975P-C).", "Our DFT code, HSE06 single point with band energies (44 atoms, 12 k-points, bands at 8 k-points): 15 min on 16 vCPUs (AMD EPYC).", "Our DFT code, r²SCAN single point with band energies (44 atoms, 36 k-points, bands at 4 k-points): 16 s on 16 vCPUs (AMD EPYC).", "Our DFT code, r²SCAN DFPT Γ-point phonons, permittivity and Born charges with their ground state (44 atoms, 16 k-points, further k-points of its own for the field's response): 1.8 min on 16 vCPUs (AMD EPYC).", "pydefect, finite-size charge corrections, 109 runs: 2 to 8 s each on 4 vCPUs, summing to 4.9 min.", "Its runs, timed or not, include those on the perfect crystal, and the semilocal search for the defect's structures."]}}